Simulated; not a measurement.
{"title": "Diffusion of B through CsCl-type RuSi, as an interstitial", "series": ["B in silicides, between the sites", "Light impurities in CsCl-type RuSi, between the sites"], "method": "Plane-wave PAW DFT in VASP 6.6.1, in a neutral periodic cell of the ideal crystal, of fixed size, with no spin–orbit coupling. The supercells have no spin, though PBEsol tested the guest's main structures for a moment. The learned potentials PET-OMat-S 1.0 and PET-MAD-S 1.6 proposed structures and shaped the optimiser's steps, and give none of the values. r²SCAN relaxed them with quicker settings: a coarse 2×2×2 k-mesh, a smearing of 0.2 eV, a cutoff of 400 eV, and softer PAW datasets, some with fewer semicore shells. Those also gave the guest's force constants, by central differences with the host held still. Its final energies are single points at 500 eV, with the recommended or harder datasets, on a 5×5×5 mesh in the coarse mesh's density (Harris's energy), extrapolated from a smearing of 0.1 eV to none. For those each structure was given any symmetry that it had within 0.1 Å, and stretched to those datasets' lattice, which was relaxed at 800 eV. r²SCAN+rVV10, PBEsol and RPBE gave single points at those structures on the coarse mesh, stretched to each one's own lattice (for r²SCAN+rVV10 only to first order, by the pressure), and take r²SCAN's correction for the mesh and its force constants. Each relaxed its own gases and elements.", "search": "Between them the potentials found 9 forms and tried 38 paths. r²SCAN's runs on those that could matter numbered 5 for single points, 1 for relaxations and 1 for searches for saddles. Each new saddle that converged was followed down to its ends. Twenty random cases were searched again, harder and from another seed but with the same potentials. They gave no path that was over 0.02 eV (1%) lower. The guest may push out a host atom that stays near, but the crystal has no other defect. In a real film, grain boundaries are often much faster than the lattice.", "definitions": "A migration barrier is the highest saddle of the lowest path found on which the guest can travel without end in those directions, over its lowest form. Directions are on the conventional cell's three axes. The diffusivity is a lone interstitial's, from harmonic transition-state theory for each hop found, summed over the crystal's network of them. It counts only the guest's own vibrations, and leaves out the host's, tunnelling, recrossing, expansion, melting and changes of phase. The theory fails where a barrier is under a few kT, and an error of 0.1 eV is 0.75 decades at 400 °C. The activation energy and D₀ are those of the tangent to ln D against 1/kT. The permeability is the interstitials' steady flux times a film's thickness, with 1 bar of each named gas on one side and no guest on the other. It assumes a dilute solution, surfaces in equilibrium with the gases, and that no compound of the guest forms, so under a reactive gas it's only a coefficient, to be scaled down to the guest's real activity. A relaxation volume is the defect's swelling of the crystal at a fixed shape: the rise in the cell's pressure times its volume, over the bulk modulus for an even scaling of the perfect crystal. A free crystal's can differ much where the crystal is anisotropic or its atoms shift under pressure, and a small one even in sign. The strain energy is roughly what the even swelling would release, and hasn't been taken off.", "known_errors": "The main method was set against measurements of B, C, N or O in compounds: 1 of its activation energies was off by 8% (0.17 eV too high). That had too few cases for a verdict. Any other quantity here is unchecked. In tests, a still finer mesh moved barriers by up to 0.04 eV (3%) in eight cases, harder datasets at 600 eV by up to 0.01 eV (1%) in six, and a self-consistent density by as much in five. The fine mesh's own correction can be 0.2 eV (about 10%), so the path that the coarse one chose may not be quite the lowest. The cell's size wasn't tested. Relaxation volumes come from the coarse mesh, and were up to 12% off for five interstitials, and probably about 20% for copper's vacancy, though one doubtful test gave 50%. A hop that seemed to lie well under the highest had only one single point, which can miss its top.", "host": {"name": "CsCl-type RuSi", "structure": "CsCl type", "space_group": "Pm-3m (221)", "r²SCAN lattice constants, Å": [2.916, 2.916, 2.916], "r²SCAN bulk modulus, under a uniform stretch with no relaxation, GPa": 280, "supercell": "108 sites, about 12 Å or more from their images", "formation energy, eV per atom": {"r²SCAN": -0.64, "r²SCAN+rVV10": -0.66, "PBEsol": -0.72, "RPBE": -0.61}, "r²SCAN mean Bader charges, e": {"Ru": -0.78, "Si": 0.78}}, "traps": "In r²SCAN, the Ru vacancy binds this guest by 0.69 eV. That vacancy isn't a plain one: with the guest a host atom leaves its site. In r²SCAN, the Si vacancy binds this guest by 1.41 eV. With vacancies in equilibrium, r²SCAN has at most about 10^-10 of the guests as interstitials at 400 °C. So a measured diffusivity would be that much lower, unless the guest moves faster with vacancies, which wasn't calculated. Such traps lower the effective diffusivity, but not the steady permeation by interstitials.", "values": {"migration barrier in all three dimensions, eV": {"static": {"r²SCAN": 1.63, "r²SCAN+rVV10": 1.65, "PBEsol": 1.62, "RPBE": 1.49}, "with zero-point energies": {"r²SCAN": 1.59, "r²SCAN+rVV10": 1.61, "PBEsol": 1.58, "RPBE": 1.45}}, "agreement": "r²SCAN, r²SCAN+rVV10, PBEsol and RPBE put the lowest static barrier from 1.49 to 1.65 eV, a spread of 10% of r²SCAN's value.", "diffusivity": {"log₁₀ D, with D in m²/s": {"100 °C": {"r²SCAN": -27.9, "r²SCAN+rVV10": -28.1, "PBEsol": -27.7, "RPBE": -25.9}, "400 °C": {"r²SCAN": -18.1, "r²SCAN+rVV10": -18.3, "PBEsol": -18.0, "RPBE": -17.1}, "800 °C": {"r²SCAN": -13.6, "r²SCAN+rVV10": -13.7, "PBEsol": -13.6, "RPBE": -12.9}}, "activation energy at 400 °C, eV": {"r²SCAN": 1.62, "r²SCAN+rVV10": 1.64, "PBEsol": 1.61, "RPBE": 1.48}, "log₁₀ D₀ at 400 °C, with D₀ in m²/s": {"r²SCAN": -6.0, "r²SCAN+rVV10": -6.0, "PBEsol": -6.0, "RPBE": -6.0}}, "log₁₀ of the permeability, in atoms m⁻¹ s⁻¹": {"under B₂H₆ and H₂": {"100 °C": {"r²SCAN": -30.6, "r²SCAN+rVV10": -30.3, "PBEsol": -28.4, "RPBE": -25.1}, "400 °C": {"r²SCAN": -4.5, "r²SCAN+rVV10": -4.3, "PBEsol": -3.3, "RPBE": -1.5}, "800 °C": {"r²SCAN": 7.7, "r²SCAN+rVV10": 7.8, "PBEsol": 8.5, "RPBE": 9.6}}}}, "the lowest form, in r²SCAN": {"form": "The guest lies 1.46 Å from the nearest site, which is one of Si.", "guest's nearest atoms' distances, Å": {"Si": [1.86, 1.86], "Ru": [2.13, 2.13, 2.13, 2.13]}, "guest's Bader charge, e": -1.45, "guest's Bader volume, Å³": 9.2, "quanta of the guest's vibrations, meV": [78, 78, 118], "relaxation volume, Å³": 12.0, "strain energy of the fixed cell, eV": 0.09, "atoms around the guest (x y z from it, Å)": "Si 0.00 1.86 0.00; Si 0.00 -1.86 0.00; Ru -1.51 0.00 1.51; Ru 1.51 0.00 -1.51; Ru -1.51 0.00 -1.51; Ru 1.51 0.00 1.51; Si 0.00 -1.48 2.94; Si -2.94 -1.48 0.00; Si 0.00 1.48 -2.94; Si 2.94 1.48 0.00; Si 0.00 -1.48 -2.94; Si 2.94 -1.48 0.00; Si 0.00 1.48 2.94; Si -2.94 1.48 0.00"}, "the highest saddle for travel in all three dimensions, in r²SCAN": {"on a hop in which": "the guest moves 2.06 Å", "form": "The guest lies 1.43 Å from the nearest site, which is one of Si.", "guest's nearest atoms' distances, Å": {"Si": [1.86, 2.2, 2.2], "Ru": [1.94, 1.94]}, "guest's Bader charge, e": -0.71, "guest's Bader volume, Å³": 8.1, "quanta of the guest's vibrations across the path, meV": [88, 106], "relaxation volume, Å³": 13.7, "strain energy of the fixed cell, eV": 0.12, "atoms around the guest (x y z from it, Å)": "Si -1.32 1.32 0.00; Ru 0.50 -0.50 -1.81; Ru 0.50 -0.50 1.81; Si 1.97 0.98 0.00; Si -0.98 -1.97 0.00; Si 1.84 -1.84 0.00; Ru 0.45 2.45 -1.49; Ru 0.45 2.45 1.49; Ru -2.45 -0.45 -1.49; Ru -2.45 -0.45 1.49; Si -1.02 1.02 -3.00; Si -1.02 1.02 3.00"}, "path": {"about": "These hops can be repeated without end, with any steps between forms that differ by under 0.35 Å, which are taken to have no barrier and aren't listed. Energies here are r²SCAN's with the quicker settings, which can be 0.1 eV or more off, over form A, which is the lowest. A form with no energy wasn't fully relaxed in DFT, and its shape may be a learned potential's.", "forms": {"A": {"energy, eV": 0.0, "form": "The guest lies 1.46 Å from the nearest site, which is one of Si.", "guest's nearest atoms' distances, Å": {"Si": [1.86, 1.86], "Ru": [2.13, 2.13, 2.13, 2.13]}}}, "hops": [{"from": "A", "to": "A", "in which": "the guest moves 2.06 Å", "top, eV": 1.76}]}, "run_times": ["a perfect crystal, relaxed in r²SCAN in VASP, 5 runs (2 to 12 atoms): 43 to 417 s each on 32 vCPUs (AMD EPYC, Intel Xeon).", "a perfect crystal, relaxed in PBEsol in VASP, 4 runs (2 to 12 atoms): 35 to 209 s each on 32 vCPUs (AMD EPYC, Intel Xeon).", "a perfect crystal, relaxed in RPBE in VASP, 4 runs (2 to 12 atoms): 33 to 324 s each on 32 vCPUs (AMD EPYC, Intel Xeon).", "a perfect crystal, relaxed in r²SCAN+rVV10 in VASP, 4 runs (2 to 12 atoms): 77 to 400 s each on 32 vCPUs (AMD EPYC, Intel Xeon).", "a reference gas, relaxed in r²SCAN in VASP, with its vibrations, 2 runs (2 to 8 atoms): 197 to 926 s each on 16 vCPUs (AMD EPYC).", "a reference gas, relaxed in PBEsol in VASP, with its vibrations, 2 runs (2 to 8 atoms): 195 to 347 s each on 16 vCPUs (AMD EPYC).", "a reference gas, relaxed in RPBE in VASP, with its vibrations, 2 runs (2 to 8 atoms): 90 to 338 s each on 16 vCPUs (AMD EPYC).", "a reference gas, relaxed in r²SCAN+rVV10 in VASP, with its vibrations, 2 runs (2 to 8 atoms): 550 to 2,376 s each on 16 vCPUs (AMD EPYC).", "single points in r²SCAN and r²SCAN+rVV10 in VASP, with Bader charges by critic2, and r²SCAN's levels on the fine mesh, 3 runs (108 to 109 atoms): 2,865 to 3,813 s each on 32 vCPUs (AMD EPYC, Intel Xeon).", "a PBEsol single point in VASP, on the coarse mesh, 3 runs (108 to 109 atoms): 540 to 670 s each on 16 vCPUs (AMD EPYC, Intel Xeon).", "a RPBE single point in VASP, on the coarse mesh, 3 runs (108 to 109 atoms): 524 to 969 s each on 16 vCPUs (AMD EPYC, Intel Xeon).", "a search for forms and paths with the learned potential PET-OMat-S 1.0, which only proposes structures (109 atoms): 671 s on 8 vCPUs (AMD EPYC).", "a search for forms and paths with the learned potential PET-MAD-S 1.6, which only proposes structures (109 atoms): 271 s on 8 vCPUs (AMD EPYC).", "the choice of the next runs, with any further paths from the learned potential PET-OMat-S 1.0, 4 runs: 2 s each on 4 vCPUs (AMD EPYC, Intel Xeon).", "a r²SCAN single point in VASP, to screen a proposed structure, 5 runs (109 atoms): 335 to 410 s each on 16 vCPUs (AMD EPYC, Intel Xeon).", "a r²SCAN relaxation in VASP, with the guest's force constants (109 atoms): 1,218 s on 32 vCPUs (Intel Xeon).", "a r²SCAN search for a saddle in VASP, with the guest's force constants and a descent to its ends (109 atoms): 1,945 s on 32 vCPUs (Intel Xeon).", "PBEsol single points in VASP, with and without spin, 2 runs (109 atoms): 1,303 to 1,602 s each on 16 vCPUs (AMD EPYC, Intel Xeon)."]}